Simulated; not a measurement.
{"formula": "Ba5Ti4TaO15", "space_group": "Cmmm", "property": "electric field gradients and quadrupole couplings", "method": {"name": "r²SCAN+U (U = 1.4 eV on Ti)", "program": "dft", "known_error": "In our tests on 74 crystals, none a known magnet or with a U, 83 quadrupole couplings lay typically 10% from the measured ones, but small ones can be far off, and in four salts with nearly degenerate d orbitals Fe's Mössbauer splittings were mostly 1.6 to 3 times too large."}, "notes": ["The gradients are for atoms at rest. Vzz is the tensor's principal value of largest size. A coupling is the size of eQVzz/h, for the isotope's tabulated quadrupole moment Q (Stone, IAEA, INDC(NDS)-0833, 2021). A site's number counts its element's sites in the structure's order.", "Spin–orbit coupling is left out, which can move the gradients at and beside Ta. In our tests it moved some heavy elements' by next to nothing, and Bi's in Bi₂Se₃ by over half.", "The gradients are those of the magnetic state, whose order, uneven filling of the orbitals or slight distortion can give a site a gradient or an asymmetry that the structure's symmetry forbids. Where it makes a site's atoms differ, the largest is given. An NQR line leaves out the hyperfine field of that order, which would split it.", "The remaining notes are on the crystal's structure and ground state.", "r²SCAN+U can choose the wrong magnetic order, or give one to a crystal that really has none."], "caution": "Some of these results are doubtful; see the notes after them.", "structure": {"cell": {"a": 5.705, "b": 28.545, "c": 4.016}, "sites": [["Ba", "2a", 0, 0, 0], ["Ba", "4i", 0, 0.2007, 0], ["Ba", "4i", 0, 0.3969, 0], ["Ti", "4j", 0, 0.1037, 0.5], ["Ti", "4j", 0, 0.2981, 0.5], ["Ta", "2c", 0.5, 0, 0.5], ["O", "2b", 0.5, 0, 0], ["O", "4f", 0.25, 0.25, 0.5], ["O", "4i", 0, 0.0994, 0], ["O", "4i", 0, 0.2999, 0], ["O", "8q", 0.2463, 0.4509, 0.5], ["O", "8q", 0.246, 0.1492, 0.5]], "relaxed_in": "r²SCAN+U (U = 1.4 eV on Ti)", "starting_structure": "a guess, made by putting other elements into another crystal's structure, and relaxing or resizing it with learned potentials"}, "values": {"sites": {"Ba1": {"Vzz_1e21_V_per_m2": 2.97, "asymmetry": 0.8, "isotope": "137Ba", "quadrupole_coupling_size_MHz": 16.9, "highest_NQR_line_MHz": 9.32}, "Ba2": {"Vzz_1e21_V_per_m2": -0.51, "asymmetry": 0.63, "isotope": "137Ba", "quadrupole_coupling_size_MHz": 2.93, "highest_NQR_line_MHz": 1.56}, "Ba3": {"Vzz_1e21_V_per_m2": 1.22, "asymmetry": 0.88, "isotope": "137Ba", "quadrupole_coupling_size_MHz": 6.99, "highest_NQR_line_MHz": 3.92}, "Ti1": {"Vzz_1e21_V_per_m2": 0.48, "asymmetry": 0.26, "Vzz_axis": "along b", "isotope": "49Ti", "quadrupole_coupling_size_MHz": 2.85, "highest_NQR_line_MHz": 0.607}, "Ti2": {"Vzz_1e21_V_per_m2": -0.59, "asymmetry": 0.05, "Vzz_axis": "along c (towards a neighbouring O)", "isotope": "49Ti", "quadrupole_coupling_size_MHz": 3.54, "highest_NQR_line_MHz": 0.759}, "Ta": {"Vzz_1e21_V_per_m2": 13.9, "asymmetry": 0.02, "isotope": "181Ta", "quadrupole_coupling_size_MHz": 1066, "highest_NQR_line_MHz": 228}, "O1": {"Vzz_1e21_V_per_m2": 2.51, "asymmetry": 0.05, "isotope": "17O", "quadrupole_coupling_size_MHz": 1.55, "highest_NQR_line_MHz": 0.466}, "O2": {"Vzz_1e21_V_per_m2": 2.44, "asymmetry": 0.29, "isotope": "17O", "quadrupole_coupling_size_MHz": 1.51, "highest_NQR_line_MHz": 0.447}, "O3": {"Vzz_1e21_V_per_m2": 3.1, "asymmetry": 0.01, "isotope": "17O", "quadrupole_coupling_size_MHz": 1.92, "highest_NQR_line_MHz": 0.575}, "O4": {"Vzz_1e21_V_per_m2": 2.49, "asymmetry": 0.0, "isotope": "17O", "quadrupole_coupling_size_MHz": 1.54, "highest_NQR_line_MHz": 0.462}, "O5": {"Vzz_1e21_V_per_m2": 1.82, "asymmetry": 0.58, "isotope": "17O", "quadrupole_coupling_size_MHz": 1.13, "highest_NQR_line_MHz": 0.319}, "O6": {"Vzz_1e21_V_per_m2": 2.59, "asymmetry": 0.09, "isotope": "17O", "quadrupole_coupling_size_MHz": 1.6, "highest_NQR_line_MHz": 0.48}}}, "ground_state": {"method": "r²SCAN+U", "program": "dft", "energy_above_hull_meV_per_atom": 3, "magnetic_order": "ferromagnetic", "kind_of_order_is_decided_in_this_method": false}, "notes_on_the_results": {"notes": ["At Ti2, a coarser mesh of k-points changes the gradient by 7%.", "At Ba1, Ba2, Ba3, Ta, O1, O2, O3, O4, O5 and O6, a coarser mesh of k-points may change the gradient by up to a quarter, or by 0.04 × 10²¹ V/m² where it is small.", "Where the asymmetry is near 1, Vzz's sign and axis say little.", "The remaining notes are on the crystal's structure and ground state.", "The magnetic order is undecided, since the lowest states are too close to rank with confidence.", "The electrons with a U may settle in several states, and this is the lowest that a search found in this cell.", "The ground state's Fermi level lies about 0.6 eV above a gap of about 2.3 eV, with 1 electron between them for every 25 atoms.", "The crystal comes out as a metal with its U, which suits insulators: a U favours moments, and an order of charges or orbitals that would open a gap can be missed."]}, "run_times": {"this_property": ["r²SCAN+U single point with electric field gradients, 2 runs (25 atoms, spin-polarised): 41 s (140 k-points) and 64 s (320 k-points) on 16 vCPUs (AMD EPYC)."]}}